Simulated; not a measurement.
{"what": "The least recoil energy that knocks SiO₃ off a surface, as in sputtering and in the ion step of plasma atomic layer etching", "surface": "bare β-Si₃N₄(10-10), then modified (2 N replaced by 3 O: 4 in the cell, or 3.0 per nm²)", "kick": "It's given to the group SiO₃, led by its Si, with ligands that it shared with its neighbours, along the outward normal. All its atoms get the same velocity, whereas a real collision usually hits one. Of a recoil of the Si alone, only 37% would be the motion of the group as a whole, so its threshold could be quite different.", "series": "Other records change the material, its ending, the modifier, its coverage, the kicked atoms or the angle.", "method": "Born–Oppenheimer molecular dynamics in plane-wave PAW DFT, with r²SCAN in VASP, a cutoff of 400 eV and no dipole correction. It has Γ alone, Gaussian smearing of 0.08 eV, whose free energy it follows, and the PAW files H, N, O and Si.", "search": "The kicked atoms are given one common velocity, and the rest start still, at 0 K. Velocity Verlet moves them on VASP's forces, with no thermostat and a time step that keeps each move under about 0.1 Å. As bonds stretch, the electrons are solved again from spin-polarised starts, and a lower state is taken. A trial near the threshold then goes back to about where that state became the lower. The energy that it still gains is added to the outward motion of the kicked atoms and their ligands. A trial ends once the leading atom has turned back, or has come clear, with whatever it carries, by 2.5 Å more than the covalent radii's sum and at least 4 Å, or by 0.8 Å less once it's over the whole slab and pulled by under 0.2 eV/Å. One that does neither in 1.6 ps or 700 steps, or that nears the slab's next image, counts as not leaving. One that is clear counts as leaving if it has energy to spare. That is its kinetic energy along the normal, less the binding that remains and the numerical drift of the total energy, of which a hot molecule, or one with atoms that weren't kicked, is charged only its rise's share. The binding comes from the slab and the fragment calculated apart, each neutral and as it stands. Kicks are tried until one that takes it off and one that doesn't lie within 6%. That assumes that a stronger kick never does less, which can fail where the atom runs into others or can take them with it. Where that seemed likely, a weaker kick was tried too.", "limits": "This is one site and one direction, and counts only the first flight. What leaves is taken to be neutral, and the electrons stay in their lowest state that was found. Their total spin is free to change, which a real flight may be too quick for, and would then cost more. There are no vibrations, which would spread the threshold, and no spin–orbit coupling, which would lower it for a heavy open-shell atom. It isn't the ion energy at which sputtering begins, since an ion passes on only part of its energy, and that has to be turned outwards.", "check_against_measurements": "Three thresholds in r²SCAN were checked against electron-beam damage. A threshold's largest part is the energy to free an atom, which was checked by 24 elements' cohesive energies, without zero-point or spin–orbit terms. In r²SCAN those are a mean of 0.36 eV (6%) off, and the differences between elements 0.51 eV (25%), of which 94% have the right sign. The three thresholds meet the marks that were set beforehand, and those differences miss theirs, of 20%. Neither check has a surface of this sort, so it's unchecked.", "slab": "H₁₂N₄₀O₁₂Si₃₆, over 132 Å². The slab was cut from the bulk crystal, with six planes of Si. Its lowest layers are held at the bulk's places, and their cut bonds are capped with H. Its top was annealed with the learned potential PET-MAD-S 1.6, and r²SCAN+rVV10 then chose among several forms. Of the surface before its modification: This is the cleaved face, on which half of the threefold Si atoms have sunk towards a fourth N. It has states in the gap. The modified layer is the lowest, in r²SCAN+rVV10 in our DFT code, of those that learned potentials proposed after 14,055 trial structures. A plasma leaves a layer that is less ordered, and often thicker. Its lattice is r²SCAN+rVV10's, from our DFT code. Its free atoms were relaxed in r²SCAN in VASP, to a largest force of 0.04 eV/Å.", "threshold_in_r²SCAN": {"eV": 25.9, "between_eV": [25.72, 27.13], "found": "where the spare energy vanishes, by interpolation", "the_Si_leaves_just_above_it_as": "SiO₃", "ratio_to_the_frozen_removal_energy": 1.43, "note": "After a kick of 25.72 eV, SiO₃ comes clear, but too slowly along the normal to get away. It then still has 2.5 eV of sideways motion, and wasn't followed further, so it might bounce off, and a kick under this threshold remove it in the end."}, "the_kicked_atoms": {"about": "In r²SCAN, before the kick. Bonds are judged by distance, up to 1.25 times the covalent radii's sum, but none is counted between a compound's cations, and only one for an H on a non-metal. Bader's charges scatter by about 0.1 e between like atoms.", "kicked_mass_Da": 76.1, "depth_of_the_Si_under_the_highest_atom_Å": 1.04, "bonds_to_the_rest_Å": {"Si–N": [1.74], "O–Si": [1.62, 1.67, 1.76]}, "bonds_within_the_group_Å": {"Si–O": [1.65, 1.69, 1.71]}, "Bader_charges_e": {"the_kicked_Si": 3.16, "the_whole_group": -1.65, "mean_of_the_atoms_that_hold_it": {"N": -2.28, "Si": 3.1}}, "the_slab's_gap_on_these_k_points_eV": 3.65}, "frozen_removal_energy": {"about": "The energy to take the kicked atoms far away with every atom frozen, theirs and the slab's, as single points on the r²SCAN structure. The slab and the free atoms are each neutral, and each the lowest that a few starting spins led to. The other methods start from r²SCAN's electronic states, and only rVV10 has long-range dispersion. Nothing relaxes, so it's more than a desorption energy.", "eV": {"r²SCAN": 18.16, "r²SCAN+rVV10": 18.49, "PBEsol": 17.71, "RPBE": 15.68, "HSE06": 18.61}, "the_methods": "agree that it costs energy", "spread_eV": 2.93, "spread_%_of_r²SCAN's": 16.1, "moments_in_r²SCAN_μB": {"free SiO₃": 2, "the slab that is left": 0.0}}, "trials_in_r²SCAN": [{"kick_eV": 25.72, "outcome": "SiO₃ comes clear, but would fall back", "after_fs": 144, "steps_calculated": 101, "highest_rise_of_the_group's_centre_Å": 5.01, "kinetic_energy_along_the_normal_eV": 0.92, "binding_that_remains_eV": 1.18, "spare_eV": -0.39, "gained_by_changes_of_spin_state_eV": 0.02, "drift_of_the_total_energy_%_of_the_kick": 1.0}, {"kick_eV": 27.13, "outcome": "SiO₃ leaves", "after_fs": 112, "steps_calculated": 79, "highest_rise_of_the_group's_centre_Å": 5.08, "kinetic_energy_along_the_normal_eV": 3.86, "binding_that_remains_eV": 1.07, "spare_eV": 2.61, "gained_by_changes_of_spin_state_eV": 0.07, "drift_of_the_total_energy_%_of_the_kick": 0.9}], "the_slowest_flight_that_left": {"about": "In r²SCAN, after the kick of 27.13 eV. The rise, the kinetic energy and the pull are along the normal, for the centre of mass of the kicked atoms with any ligands that hung on them, less any that have broken away. Their moment is that within the PAW spheres, which hold only part of it.", "columns": ["fs", "rise_Å", "kinetic_energy_eV", "the_cell's_potential_energy_eV", "pull_back_eV_per_Å", "moment_μB"], "rows": [[6.58, 0.53, 23.27, 3.71, 11.51, 0.0], [13.52, 1.03, 17.45, 8.74, 11.03, 0.0], [22.25, 1.56, 12.52, 12.47, 7.33, 0.0], [31.61, 2.05, 9.67, 14.19, 4.53, 0.0], [42.15, 2.55, 8.08, 14.6, 2.31, 0.64], [52.75, 3.02, 7.06, 15.1, 2.36, 0.84], [66.2, 3.56, 5.75, 15.75, 2.3, 0.88], [78.61, 4.01, 4.76, 16.23, 2.02, 0.86], [93.87, 4.51, 4.04, 17.01, 0.76, 1.14], [110.17, 5.03, 3.87, 16.39, 0.27, 1.22]], "hardest_pull_eV_per_Å": 12.0, "at_a_rise_of_Å": 0.7, "as_SiO₃_comes_clear": {"angle_from_the_normal_deg": 35, "kinetic_energy_of_its_sideways_motion_eV": 1.87, "kinetic_energy_of_its_rotation_and_vibration_eV": 3.05, "kinetic_energy_of_the_slab_eV": 2.27, "largest_move_of_an_atom_of_the_slab_Å": 0.87}}, "tests_of_the_method": {"The frozen removal energy in r²SCAN on a shifted 2×2 mesh": {"eV": 18.17, "difference_eV": 0.01, "difference_%": 0.1}, "The frozen removal energy in r²SCAN with harder or semicore PAW files at 600 eV": {"eV": 18.09, "difference_eV": -0.07, "difference_%": -0.4}}, "structure": {"about": "In Å, with atoms counted from 0.", "cell": [[11.558, 0.0, 0.0], [-1.572, 11.451, 0.0], [0.0, 0.0, 22.2]], "symbols": ["Si", "Si", "Si", "Si", "Si", "Si", "N", "N", "N", "N", "N", "N", "N", "N", "N", "N", "N", "N", "N", "N", "N", "N", "N", "N", "Si", "Si", "Si", "Si", "Si", "Si", "Si", "Si", "Si", "Si", "Si", "Si", "H", "H", "H", "H", "H", "H", "H", "H", "H", "H", "H", "H", "N", "N", "N", "N", "N", "N", "N", "N", "N", "N", "Si", "Si", "Si", "Si", "Si", "Si", "Si", "Si", "Si", "Si", "Si", "Si", "N", "N", "N", "N", "N", "N", "N", "N", "Si", "Si", "Si", "Si", "Si", "Si", "O", "O", "O", "N", "O", "N", "N", "O", "O", "O", "N", "O", "O", "O", "O", "O"], "positions": [[8.683, 2.225, 3.477], [10.872, 0.317, 3.477], [6.495, 4.134, 3.477], [-0.071, 9.859, 3.477], [2.118, 7.951, 3.477], [4.306, 6.042, 3.477], [5.232, 0.477, 3.956], [5.848, 10.02, 3.956], [3.044, 2.386, 3.956], [8.037, 8.111, 3.956], [10.225, 6.203, 3.956], [0.855, 4.294, 3.956], [7.058, 2.571, 3.975], [9.247, 0.663, 3.975], [4.87, 4.48, 3.975], [9.863, 10.205, 3.975], [0.493, 8.297, 3.975], [2.681, 6.388, 3.975], [3.159, 9.145, 4.179], [5.348, 7.237, 4.179], [0.971, 11.054, 4.179], [7.536, 5.328, 4.179], [9.725, 3.42, 4.179], [0.355, 1.511, 4.179], [2.614, 10.729, 4.629], [4.802, 8.82, 4.629], [1.998, 1.186, 4.629], [6.991, 6.912, 4.629], [9.18, 5.004, 4.629], [-0.19, 3.095, 4.629], [6.138, 1.516, 4.997], [6.754, 11.059, 4.997], [3.95, 3.425, 4.997], [8.943, 9.15, 4.997], [-0.427, 7.242, 4.997], [1.761, 5.333, 4.997], [4.838, 0.961, 3.159], [5.454, 10.504, 3.159], [2.649, 2.87, 3.159], [7.642, 8.595, 3.159], [9.831, 6.686, 3.159], [0.461, 4.778, 3.159], [8.768, 2.326, 2.0], [10.956, 0.417, 2.0], [6.58, 4.234, 2.0], [0.014, 9.96, 2.0], [2.203, 8.051, 2.0], [4.391, 6.142, 2.0], [7.242, 0.597, 5.961], [7.864, 10.145, 5.976], [5.066, 2.508, 5.951], [10.056, 8.242, 5.954], [0.683, 6.327, 5.966], [2.872, 4.419, 5.947], [2.702, 10.867, 6.348], [4.967, 8.867, 6.354], [2.269, 1.309, 6.311], [0.037, 3.254, 6.295], [3.838, 9.881, 7.183], [5.963, 7.885, 7.399], [3.177, 0.286, 7.374], [8.199, 5.964, 7.328], [10.479, 4.088, 7.289], [1.134, 2.273, 7.149], [7.227, 0.655, 7.709], [7.839, 10.193, 7.729], [5.036, 2.53, 7.683], [10.072, 8.291, 7.698], [0.69, 6.358, 7.712], [2.904, 4.477, 7.681], [6.617, 2.171, 8.262], [8.82, 0.302, 8.274], [4.5, 4.114, 8.163], [9.474, 9.843, 8.262], [0.11, 7.918, 8.239], [2.311, 5.991, 8.243], [2.823, 8.768, 7.889], [0.62, 10.686, 8.55], [1.344, 9.008, 8.781], [3.231, 7.351, 8.8], [-1.169, 11.226, 8.73], [5.668, 5.173, 8.891], [7.32, 3.367, 9.318], [9.648, 1.551, 9.163], [8.498, 2.44, 10.056], [-0.307, 5.175, 8.23], [1.899, 3.262, 8.197], [9.297, 4.992, 6.381], [6.109, 4.133, 10.198], [4.992, 6.861, 8.613], [7.026, 6.9, 6.412], [4.041, 1.354, 8.259], [2.153, 8.037, 9.976], [10.915, 0.653, 9.835], [7.328, 4.923, 8.361], [0.286, 1.021, 7.715], [-1.578, 2.883, 8.251], [6.864, 8.974, 8.244], [9.072, 7.085, 8.171], [6.239, -0.571, 8.181]], "held_atoms": [0, 1, 2, 3, 4, 5, 6, 7, 8, 9, 10, 11, 12, 13, 14, 15, 16, 17, 18, 19, 20, 21, 22, 23, 24, 25, 26, 27, 28, 29, 30, 31, 32, 33, 34, 35, 36, 37, 38, 39, 40, 41, 42, 43, 44, 45, 46, 47], "kicked_atoms": [83, 96, 93, 84], "direction_of_the_kick": [0, 0, 1], "moves_of_over_0.2_Å_by_the_end_of_the_trial_at_27.13_eV": {"N 56": [-0.19, -0.29, 0.12], "N 57": [-0.12, -0.25, 0.09], "Si 60": [0.25, -0.05, 0.02], "Si 62": [0.0, 0.12, -0.17], "Si 63": [0.04, -0.11, 0.24], "Si 64": [0.24, 0.06, 0.02], "Si 67": [0.23, -0.04, -0.08], "N 70": [0.15, 0.17, -0.01], "N 71": [0.14, -0.06, -0.17], "N 73": [0.3, 0.05, -0.34], "N 74": [0.19, -0.11, -0.05], "N 76": [0.22, -0.1, -0.08], "N 77": [0.37, -0.2, -0.12], "Si 78": [0.26, -0.22, -0.09], "Si 80": [0.57, -0.21, -0.62], "Si 82": [-0.07, 0.29, 0.18], "Si 83": [-1.46, 0.9, 5.17], "O 84": [-0.34, -0.45, 5.69], "O 88": [-0.04, 0.33, 0.13], "O 92": [0.15, -0.16, -0.05], "O 93": [-1.32, 2.48, 4.59], "O 95": [0.28, 0.06, 0.81], "O 96": [-2.43, 0.04, 4.78], "O 97": [0.32, -0.08, -0.03]}}, "run_times": ["r²SCAN relaxation in VASP (100 atoms): 468 s on 16 vCPUs (Intel Xeon).", "single point in VASP (r²SCAN), 8 runs (96 to 100 atoms): 118 to 600 s each on 16 vCPUs (AMD EPYC, Intel Xeon).", "single points of a free atom or molecule in VASP, in several spin states (r²SCAN), 4 runs (4 atoms): 109 to 253 s each on 16 vCPUs (AMD EPYC, Intel Xeon).", "a leg of a r²SCAN trajectory in VASP, 7 runs (100 atoms): 1,543 to 5,007 s each on 16 vCPUs (AMD EPYC, Intel Xeon).", "single points in VASP (r²SCAN, r²SCAN+rVV10, PBEsol, RPBE), 2 runs (96 to 100 atoms): 192 to 585 s each on 16 vCPUs (AMD EPYC).", "single points of a free atom or molecule in VASP, in several spin states (r²SCAN, r²SCAN+rVV10, PBEsol, RPBE) (4 atoms): 159 s on 16 vCPUs (AMD EPYC).", "r²SCAN single point in VASP, with Bader's charges by critic2 (100 atoms): 153 s on 16 vCPUs (AMD EPYC).", "single points in VASP (r²SCAN, HSE06), 2 runs (96 to 100 atoms): 342 to 972 s each on 16 vCPUs (AMD EPYC).", "single points of a free atom or molecule in VASP, in several spin states (r²SCAN, HSE06) (4 atoms): 267 s on 16 vCPUs (AMD EPYC)."]}